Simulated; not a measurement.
{"formula": "CaLa2Se3", "space_group": "Immm", "property": "orbital make-up of the electronic states", "method": {"name": "r²SCAN+rVV10, with Löwdin's projections of the states", "program": "our DFT code", "known_error": "In our tests on 61 crystals, our DFT code and VASP agreed within 0.05 eV on a centre and 1 point on a share nine times in ten, but another choice of orbitals often changes a share by 10 to 60% of itself, and typically moves a centre by 0.1 eV, or by 0.3 for an early metal's d and 0.7 for a metal's p."}, "notes": ["Our DFT code projects the states on free atoms' orbitals, made orthogonal by Löwdin's method, and our own script averages over energy, so counts and shares are approximate.", "A shell's centre is the mean energy of the middle 80% of its filled states, over all its element's atoms, and its marks are the means around their 10% and 90% points. Its count includes its share of the bonds, so a formally empty shell has one too.", "Energies are from the Fermi level, and states are counted down to −12 eV, or −17 for La 5d and Se 4p. A shell may have gaps between its marks, so its centre is a mean and needn't be a level. Weight in a distant band can pull a mark far out, and the centre too.", "Densities of states are of both spins, and are converged to about 5%, except beside narrow peaks and in dips. Those at the Fermi level are averaged over about 0.1 eV, so beside a steep edge they take in its tail.", "The rest of the states lies in shells that aren't named, such as most elements' outer s, or in no orbital, as between the atoms. Most metals' empty p shells aren't projected on, so their neighbours' counts and shares take in part of that weight.", "The empty d shell of Ca is projected on for the shares, and not for the counts.", "The d shells of Ca and La are wide enough to take in part of the neighbours' states, so their weight in the filled states and at the Fermi level can be too high.", "The f shell of La is empty in the free atom, so its count is mixed in from other states, and its weight in the filled states and at the Fermi level depends much on the projection.", "These states are calculated without spin–orbit coupling, which would split Se 4p."], "caution": "The crystal's structure or ground state is in some doubt; see the notes after the results.", "values": {"filled_shells": {"La 5d": {"electrons_per_atom": 2.2, "centre_eV": null, "lower_mark_eV": null, "upper_mark_eV": -0.2}, "La 4f": {"electrons_per_atom": 0.2, "centre_eV": -2.67, "lower_mark_eV": -4.7, "upper_mark_eV": -0.1}, "Se 4p": {"electrons_per_atom": 4.7, "centre_eV": -4.38, "lower_mark_eV": -5.3, "upper_mark_eV": -3.7}}, "states_at_the_fermi_level_per_eV_per_atom": 0.44, "mean_states_per_eV_per_atom_in_ranges_from_the_fermi_level": {"−1.5 to 0 eV": 0.22, "−0.3 to 0 eV": 0.41, "0 to 0.3 eV": 0.5, "0 to 1.5 eV": 1.22}, "shares_at_the_fermi_level_percent": {"La 5d": 68, "La 4f": 13, "Ca 3d": 8, "Se 4p": 6, "the rest": 5}, "states_at_the_fermi_level_per_eV_per_atom_of_its_element": {"Ca 3d": 0.21, "La 5d": 0.89, "La 4f": 0.17, "Se 4p": 0.055}}, "structure": {"cell": {"a": 4.226, "b": 6.034, "c": 12.866}, "sites": [["Ca", "2a", 0, 0, 0], ["La", "4i", 0, 0, 0.3323], ["Se", "2d", 0.5, 0, 0.5], ["Se", "4j", 0.5, 0, 0.1587]], "relaxed_in": "r²SCAN+rVV10", "starting_structure": "a calculated one from the Alexandria database"}, "ground_state": {"method": "r²SCAN+rVV10", "program": "our DFT code", "energy_above_hull_meV_per_atom": 40, "magnetic_order": "none"}, "notes_on_the_results": {"notes": ["Part of La 5d lies far down, among the s bands, which pull its lower mark down to −9.8 eV, and can pull its centre too, which comes out at −3.36 eV, so neither is given as a value.", "Within 1.5 eV of the Fermi level the density of states, per eV and atom and averaged over about 0.1 eV, is highest (5.71) at the upper end of that range. Unaveraged, it is under 0.002, as in a gap or a very light band, from about −3.13 to −1.43 eV.", "The remaining notes are on the crystal's structure and ground state.", "Another structure of this formula, one from OQMD in space group P-3m1, lies 19 meV per atom below the crystal."]}, "run_times": {"this_property": ["Our DFT code, r²SCAN+rVV10 single point with density of states, 2 runs (6 atoms, 9×9×9 k-mesh, 16×16×16 k-mesh for the density of states): 16 to 18 s each on 16 vCPUs (AMD EPYC).", "Of these, the runs added for the analysis of the shells (methods run: r²SCAN+rVV10) used 4.8 vCPU-minutes.", "Of these, the runs added for the analysis of the Fermi level (methods run: r²SCAN+rVV10) used 4.3 vCPU-minutes.", "A calculation may also rest on runs that weren't added for it."]}}